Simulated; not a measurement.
{"material": "amorphous Si₉₁Mg₉ oxynitride with 60% N", "nominal_atomic_percent": {"Mg": 3.64, "N": 35.7, "O": 23.8, "Si": 36.85}, "how_its_cells_were_made": "The learned potential PET-MAD-S 1.6 cooled 6 melts of about 101 atoms (starting temperature 3800 to 4200 K) at 84 to 93 K/ps, with its pressure corrected to DFT's, to 45% of their starting temperature, and then to 300 K in a few ps. VASP, in r²SCAN+rVV10 without spin, then relaxed each glass's atoms and volume at 0 K. Springs kept the hot anions from pairing. So fast a quench leaves more disorder than a real glass has, and the composition may really crystallise or unmix.", "cell": "Number 3 of 6. One cell's values scatter about the glass's.", "atoms_in_the_cell": {"Mg": 3, "N": 36, "O": 23, "Si": 37}, "structure": {"method": "A learned potential's quench, last relaxed in r²SCAN+rVV10 by our DFT code.", "cubic_cell_side_angstrom": 10.341, "positions_angstrom": {"Mg": [[3.18, 5.96, 6.01], [8.19, 6.61, 4.18], [7.03, 3.01, 8.07]], "N": [[3.16, 3.52, 4.1], [9.22, 0.54, 0.73], [9.31, 4.82, 1.39], [5.07, 2.09, 3.53], [1.74, 8.44, 3.68], [4.49, 4.53, 6.78], [3.83, 5.53, 10.11], [8.89, 4.69, 4.22], [1.17, 6.41, 0.41], [5.67, 7.55, 10.12], [5.75, 4.76, 4.11], [2.37, 3.42, 0.37], [9.83, 10.05, 3.35], [4.32, 7.28, 7.61], [6.41, 7.16, 2.63], [3.85, 6.8, 4.18], [10.04, 7.27, 2.7], [5.8, 9.31, 6.67], [7.8, 1.17, 7.88], [9.91, 7.7, 5.35], [7.62, 9.3, 9.49], [2.84, 2.23, 7.84], [6.23, 6.62, 5.57], [0.9, 9.14, 0.9], [9.47, 2.9, 6.64], [1.73, 1.17, 10.22], [2.91, 8.06, 9.47], [6.57, 5.07, 0.48], [3.41, 0.75, 5.35], [9.92, 0.47, 8.76], [7.27, 0.4, 2.94], [8.69, 10.25, 6.05], [4.82, 9.27, 3.79], [8.43, 6.81, 0.15], [5.1, 3.11, 9.34], [8.49, 4.17, 8.95]], "O": [[1.42, 5.71, 4.62], [1.7, 7.31, 7.01], [7.63, 2.45, 4.7], [5.48, 2.05, 7.09], [2.5, 1.36, 2.66], [6.2, 0.65, 5.26], [0.82, 0.91, 6.45], [6.97, 1.49, 10.31], [2.75, 9.76, 7.39], [4.65, 3.99, 1.74], [9.68, 7.86, 8.22], [4.3, 1.47, 0.9], [8.91, 2.4, 2.54], [0.7, 3.59, 3.1], [2.45, 5.32, 2.27], [7.18, 7.19, 7.9], [7.24, 4.26, 6.42], [5.11, 10.33, 9.41], [0.76, 3.66, 8.7], [10.11, 5.52, 7.11], [6.04, 9.4, 1.4], [3.3, 8.02, 1.67], [7.67, 8.59, 4.15]], "Si": [[5.92, 7.63, 6.93], [4.73, 3.73, 3.32], [8.81, 0.78, 2.34], [0.49, 8.95, 2.55], [9.57, 1.07, 7.12], [2.07, 7.94, 0.56], [3.42, 1.79, 3.97], [0.35, 0.21, 10.27], [6.59, 1.54, 3.93], [6.05, 9.22, 10.16], [2.73, 1.85, 1.11], [2.39, 0.9, 6.77], [4.38, 3.04, 7.64], [9.78, 4.07, 7.87], [5.04, 4.35, 0.2], [6.44, 9.12, 2.96], [5.47, 6.46, 3.97], [6.62, 6.71, 0.96], [8.28, 0.58, 9.53], [9.07, 9.28, 4.74], [1.93, 4.51, 3.54], [5.37, 1.5, 10.03], [8.45, 3.61, 5.44], [3.42, 8.16, 3.32], [0.71, 7.13, 4.14], [2.37, 5.11, 0.65], [4.26, 7.0, 9.37], [9.46, 3.88, 2.84], [2.85, 8.25, 7.81], [4.84, 10.04, 5.34], [8.24, 7.82, 8.99], [9.95, 6.4, 1.2], [0.02, 7.11, 6.95], [7.09, 0.21, 6.68], [1.85, 2.62, 9.24], [8.22, 4.9, 0.04], [5.85, 4.89, 5.86]]}}, "density": {"method": "The volume that VASP's r²SCAN+rVV10 gave after the learned potential's quench.", "known_error": "It was 4% from the measured density (root mean square) in 45 oxide glasses and dense films.", "g_per_cm3": 2.98}, "thermal_conductivity": {"method": "Calculated by the harmonic theory of Allen and Feldman, in r²SCAN+rVV10 without spin, by our plane-wave PAW DFT code. That relaxed the cell's atoms again at its volume, to 0.003 eV/Å, and found its force constants by perturbation theory, at 500 eV and Γ. They were interpolated to 4×4×4 wavevectors, with the long-ranged forces of the Born charges. A mode's diffusivity sums its couplings to the others by the heat flux, and we gave that sum's delta function a Gaussian's standard deviation of 1.7 meV, which is four spacings of the lower half of the modes. The modes have Bose–Einstein statistics, and the structure is frozen at every temperature. Anharmonicity, the long free paths of sound waves, any electrons' heat and a film's interfaces are left out.", "known_error": "It usually reads low, and it failed its check on films. For about 55 bulk oxide glasses at room temperature, it gave a median 0.8 of the measured value, and 0.65 to 1.1 for eight in ten. About a quarter of those were measured as diffusivities, which we multiplied by our own heat capacities. For 19 oxide and nitride films the median was 0.8 too, but that range was 0.5 to 1.6, and it predicted the changes between one laboratory's films no better than assuming none. In–Zn and In–Ga–Zn oxides read 0.45 to 0.75, and no oxide of Hf or Zr could be checked. Other temperatures are nearly unchecked, and the cold values can be much lower still, as Si₃N₄'s was at 100 K.", "cautions": ["Some of these results are doubtful; see the notes after them."], "at_300_k_w_per_m_k": 1.33, "along_x_y_and_z_at_300_k_w_per_m_k": [1.41, 1.28, 1.32], "by_temperature_w_per_m_k": {"100 K": 0.491, "150 K": 0.793, "200 K": 1.03, "250 K": 1.2, "300 K": 1.33, "400 K": 1.51, "500 K": 1.62, "600 K": 1.69}, "notes_on_the_results": {"cautions": ["In this cell, halving or doubling the Gaussian changes the value at 100 K by 13%."]}}, "dielectric_response": {"method": "Perturbation theory in r²SCAN+rVV10 by our DFT code, on a shifted 2×2×2 mesh, with the ions' part from the harmonic modes at Γ. One soft mode can dominate that part in a cell.", "known_error": "These weren't themselves checked against measurements. In 356 oxide cells both constants were a median 2% above those of a method in VASP, whose static constant erred by about 25% against measured oxides. That one was 1.6 to 1.8 times too high for five of nine films with much La or Zr, and only 0.4 to 0.6 of the four highest measured constants, those of Nb₂O₅, SrTa₂O₆, LaLuO₃ and a bismuth borate.", "electronic_dielectric_constant": 3.49, "static_dielectric_constant": 7.71, "mean_born_charges_e": {"Mg": 2.1, "N": -2.3, "O": -1.98, "Si": 3.3}}, "run_times": ["r²SCAN+rVV10 relaxation, perturbation theory with a field and Allen–Feldman sums in our DFT code (99 atoms): 327 s on 16 vCPUs (AMD EPYC)."]}